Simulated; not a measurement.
{"formula": "Sr2FeTcO6", "space_group": "I4/m", "property": "Bader charges", "method": {"name": "r²SCAN+U (U = 2.5 eV on Fe), with Bader's analysis of the density", "program": "our DFT code", "known_error": "In our tests on over 100 crystals, our DFT code's and VASP's mean charges of an element differed by 0.01 e in the median, and by about 0.3 e at most, in perchlorates, where our DFT code's match a calculation with all the electrons."}, "notes": ["A Bader charge is not an oxidation state: in a salt it's usually smaller, and in an alloy it also counts how the atoms share the space.", "Our own script averages the atoms' charges, and gives any maximum of the density on a bond between two like atoms of a non-metal or metalloid to those atoms.", "Electrons between the atoms, as in an electride, count as an atom's unless the density has a maximum there.", "The remaining notes are on the crystal's structure and ground state.", "r²SCAN+U can choose the wrong magnetic order, or give one to a crystal that really has none."], "caution": "The crystal's structure or ground state is in some doubt; see the notes after the results.", "values": {"mean_charges_e": {"Sr": 1.64, "Fe": 1.91, "Tc": 2.34, "O": -1.25}, "mean_basin_volumes_Å3": {"Sr": 15.6, "Fe": 7.3, "Tc": 9.2, "O": 12.3}}, "structure": {"cell": {"a": 5.535, "c": 7.921}, "sites": [["Sr", "4d", 0, 0.5, 0.25], ["Fe", "2a", 0, 0, 0], ["Tc", "2b", 0, 0, 0.5], ["O", "4e", 0, 0, 0.2539], ["O", "8h", 0.2233, 0.2845, 0]], "relaxed_in": "r²SCAN+U (U = 2.5 eV on Fe)", "starting_structure": "a guess, made by putting other elements into another crystal's structure, and relaxing or resizing it with learned potentials"}, "ground_state": {"method": "r²SCAN+U", "program": "our DFT code", "energy_above_hull_meV_per_atom": 0, "magnetic_order": "ferrimagnetic"}, "notes_on_the_results": {"notes": ["The remaining notes are on the crystal's structure and ground state.", "The Tc ions lie on a symmetry axis and, by a rough count from the net moment, may have their d level partly filled. Uniform strains that split it led to no clearly lower state, but no run started from a Jahn–Teller distortion that alternates from ion to ion. So r²SCAN+U could have missed a gap that needs such a distortion, or an order of the orbitals or charges.", "The crystal comes out as a metal with its U, which suits insulators: a U favours moments, and an order of charges or orbitals that would open a gap can be missed."]}, "run_times": {"this_property": ["Our DFT code, r²SCAN+U single point with Bader charges (10 atoms, 9×9×9 k-mesh, spin-polarised): 32 s on 16 vCPUs (Intel Xeon)."]}}